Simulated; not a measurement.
{"formula": "CaMnOSe", "space_group": "Cmc2_1", "property": "spontaneous polarisation and its reversal", "method": {"name": "r²SCAN, by the Berry phase along a path from a relaxed non-polar structure, at 0 K", "program": "The DFT code, with our own scripts for that structure, the path, the branch and the barrier", "known_error": "In our tests on 22 ferroelectric phases, the polarisation at 0 K was typically 28% from the one measured at finite temperature and usually too high, by half or more in all five with barriers under 5 meV per atom. At worst it was 6.6 times the measured one in SrBi₂Ta₂O₉ and 3.5 times in Sn₂P₂S₆, or 1.9 and 2.3 times other published values, which we took up only after seeing those misses. No measurement tests the barrier or the field."}, "notes": ["The polarisation is the change from the reference, a non-polar structure halfway to the reversed crystal, on the one branch that the Berry phase follows over 7 points of a path from there to the crystal, which are interpolated and not relaxed. It is the charge that this route carries, and one that moves other atoms, or turns whole molecules, can give another size or the opposite sign.", "The reference was relaxed with its symmetry held, and is given with its own axes, origin and order of sites.", "The reference is the top of the path. Another route could be easier.", "The ideal field comes from the path's steepest slope of the energy against the polarisation, with the whole crystal turning over at once. Real crystals switch at far lower fields, by moving the walls between domains, if they don't break down first.", "Of five far references that were found, DFT was given only the two that a learned potential, PET-OMat, chose after relaxing each itself. No value here is the potential's.", "References were sought only in the cell of the crystal's magnetic order. An antipolar order that needs a larger cell wasn't tried, and could lie far lower, even below the crystal.", "The remaining notes are on the crystal's structure and ground state.", "r²SCAN can choose the wrong magnetic order, or give one to a crystal that really has none."], "caution": "Some of these results are doubtful; see the notes after them.", "values": {"spontaneous_polarisation_μC_per_cm2": 21.6, "switching_barrier_upper_bound_meV_per_atom": 49.1, "polar_well_depth_upper_bound_meV_per_atom": 49.1, "ideal_switching_field_upper_bound_MV_per_cm": 35.6, "its_components_along_the_axes_μC_per_cm2": {"c": -21.6}, "quanta_between_branches_μC_per_cm2": {"c": 61.0}, "shifts_along_the_polarisation_Å": {"Ca": -0.3, "Mn": 0.47, "O": 0.0, "Se": -0.27}, "reference_band_gap_eV": 1.86, "reference_energy_above_the_crystal_meV_per_atom": 49.1, "reference_structure": {"space_group": "Cmcm", "cell": {"a": 3.93, "b": 12.745, "c": 5.973}, "sites": [["Ca", "4c", 0, 0.3134, 0.25], ["Mn", "4a", 0, 0, 0], ["O", "4c", 0, 0.9018, 0.25], ["Se", "4c", 0, 0.6286, 0.25]]}}, "structure": {"cell": {"a": 3.882, "b": 13.528, "c": 5.949}, "sites": [["Ca", "4a", 0, 0.1629, 0], ["Mn", "4a", 0, 0.4504, 0.1204], ["O", "4a", 0, 0.4262, 0.4495], ["Se", "4a", 0, 0.162, 0.4951]], "relaxed_in": "r²SCAN", "starting_structure": "a calculated one from the Open Quantum Materials Database"}, "ground_state": {"method": "r²SCAN", "program": "dft", "energy_above_hull_meV_per_atom": 0, "magnetic_order": "antiferromagnetic"}, "notes_on_the_results": {"notes": ["The shifts of the crystal's sites run from the reference to the crystal, and are measured from the mean of the O atoms. The largest shift in any direction is 0.82 Å, of Mn.", "The path has a gap at every point that was calculated.", "Another reference, in space group Cmcm, lies 132 meV per atom above the crystal. Its unrelaxed path's barrier is 132 meV per atom. By that route the polarisation would be 39.4 μC/cm² along +c, since other atoms end in other places, and so more or less charge is carried across the crystal.", "The search went on to far references, which take a large shear, or a shift of over 1.2 Å for some atom or 0.56 Å as a root mean square. Their paths' values are printed only for comparison, since a real crystal may well not switch by so long a route.", "A far one, in space group Pmma, lies 92.8 meV per atom above the crystal. Its unrelaxed path's barrier is 92.8 meV per atom, and it carries 21.6 μC/cm².", "A far one, in space group Pmma, lies 169 meV per atom above the crystal. Its unrelaxed path's barrier is 169 meV per atom, and it carries 39.4 μC/cm².", "The remaining notes are on the crystal's structure and ground state.", "Without a U, the gap in r²SCAN of a compound with moments on an open d shell can be several times too narrow."]}, "run_times": {"this_property": ["r²SCAN relaxation, 5 runs (16 atoms, 36 k-points, spin-polarised): from 10 s (2 steps) to 22 s (9 steps) on 16 vCPUs (Intel Xeon), summing to 75 s.", "r²SCAN single point, 4 runs (16 atoms, spin-polarised): from 10 s (150 k-points) to 19 s (120 k-points) on 16 vCPUs, summing to 58 s.", "r²SCAN single point with band energies, 10 runs (16 atoms, spin-polarised): from 17 s (120 k-points, bands at 10 k-points) to 63 s (120 k-points, bands at 91 k-points) on 16 vCPUs, summing to 5.5 min.", "r²SCAN single point with Berry-phase polarisation, 29 runs (16 atoms, 80 k-points, spin-polarised): 11 to 38 s each on 16 vCPUs, summing to 11 min.", "r²SCAN single point with Berry-phase polarisation, 2 runs (16 atoms, 80 k-points, spin-polarised): 42 to 58 s each on 4 vCPUs (Intel Xeon).", "The learned potential PET-OMat, screening of polarisation-switching paths (16 atoms, 5 paths): 32 s on 4 vCPUs (AMD EPYC).", "Together these used 5.0 vCPU-hours."]}}